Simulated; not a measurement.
{"subject": "Diffusion of Sc along the coincidence interface of Mo(001) with TiN(001)", "series": ["Solutes and the host's own atoms diffusing along the coincidence interface of Mo(001) with TiN(001), in which the moving element changes", "Diffusion of Sc along interfaces of Mo (bcc), in which the liner or cap changes"], "method": "Plane-wave PAW r²SCAN, at a cutoff of 510 eV, with no spin–orbit coupling, zero-point energy, tunnelling or entropy. The periodic cell has 146 sites and one defect, 8.9 Å from its images. Its size is fixed, as are the atoms at its second interface, 15.0 Å away through the Mo and 8.6 Å on the other side. The perfect crystal's cell has 128 sites, and meshes that are about as dense. A learned potential proposed the defect's forms and the hops between them, some of several atoms at once, from 4.5 Å into the Mo, where heights are negative, to 1.0 Å beyond the interface. The guest wasn't tried on the sites of the TiN or inside that, where it may lie lower. An optimiser of ours then relaxed on r²SCAN's forces the forms that might be lowest, and the forms and saddles of the lowest routes, aiming at 0.03 eV/Å, on 5 k-points and with a Gaussian smearing of 0.25 eV. Those runs had no spin. Hops in which atoms pass from site to site in a ring round the cell were left out. Each relaxed hop was traced from end to end, in steps that move no atom by more than about 1 Å, so a short one may have no points but its ends and its top. No frequencies were calculated. Each energy is a single point on 33 k-points, with a search for lower electronic states, extrapolated from a smearing of 0.15 eV. There the program solves a few k-points and interpolates to the rest, and the search's trials take a coarser mesh. The other methods are such single points on r²SCAN's deciding structures, on 33 k-points, scaled to their own volume of Mo: PBEsol (480 eV, lengths × 0.9932) and RPBE (480 eV, lengths × 1.008). Lengths, charges and moments are r²SCAN's. A route is a chain of hops that carries Sc on without end, at least partly along the named direction, and its migration barrier is its highest point over that defect's lowest form. A guest and its vacancy or extra atom travel together, within about half the cell's width, so routes on which they part are left out. Each activation energy counts from the lowest state in its own cell, so where the interface binds the mover it can have a higher one than the crystal and still carry more. An activation energy adds the cost of forming that defect from the lowest state of Sc in the same cell, with the host's atoms taken from or given to the perfect crystal.", "known_errors": "In random cases without a gap, a second search, twice as hard and on another potential, changed the easiest direction's value by 0.03 eV on average (2% of the mean value), and by over 0.1 eV in 4 of 32, and the other direction's by 0.02 eV on average (1% of the mean value), and by over 0.1 eV in 3 of 32. In tests, mostly of metals' grain boundaries, a new search in a cell of about twice the area changed the easiest direction's value by 0.15 eV on average (8% of the mean value), and by over 0.1 eV in 7 of 12, and the other direction's by 0.13 eV on average (6% of the mean value), and by over 0.1 eV in 3 of 11. One ordered boundary or interface at 0 K isn't a real one, which is more disordered and has many routes.", "lab_check": "This sort missed its lab check, of activation energies along wires' interfaces. Differences between liners or caps were off by 0.39 eV, or 128% of their measured size. Real liners and caps are often amorphous, and ours are crystals.", "clean_interface": {"method": "r²SCAN", "surface_cells_of_wire_and_partner": [8, 9], "angle_between_their_shortest_lattice_vectors_deg": 45.0, "wire_strain_percent": 0, "partner_principal_strains_percent": [-0.7, -0.7], "wire_thickness_A": 15.0, "partner_thickness_A": 8.7, "wire_atoms_in_a_full_layer": 8, "wire_atoms_added_at_the_interface": 2, "wires_outer_layers": [{"atoms": 10, "spacing_from_the_partners_first_layer_A": 2.23}], "pairs_across_the_interface": {"Mo-N": {"shortest_A": 2.03, "within_2.7_A": {"pairs_per_nm2": 11.3, "mean_A": 2.19}}, "Mo-Ti": {"shortest_A": 2.56, "within_3.77_A": {"pairs_per_nm2": 46.6, "mean_A": 3.04}}}, "work_of_separation_J_m2": 2.38, "parted_face": "The faces keep the interface's own arrangement or number of atoms, so they aren't both perfect.", "work_of_adhesion_against_a_perfect_face_J_m2": 2.26, "work_of_parting_one_layer_within_the_wire_J_m2": 4.89, "found_by": "learned potentials' searches over translations and the number of the wire's atoms, with the lowest forms relaxed in r²SCAN. The orientation and termination were chosen, and the interface was kept sharp."}, "in_the_perfect_crystal": [{"defect": "Sc on a site", "searched": {"PET-MAD": {"starts": 5, "forms": 1}, "r²SCAN": {"forms": 1}}, "forms": [{"form": "A", "Sc": {"neighbours_A": {"Mo": [2.78, 2.78, 2.78, 2.78, 2.78, 2.78, 2.78, 2.78, 3.15, 3.15, 3.15, 3.15, 3.15, 3.15]}, "next_atom_beyond_those_A": 4.46, "Voronoi_volume_A3": 16.3, "from_the_nearest_Mo_site_A": 0.0, "Bader_charge_e": 1.36}, "over_the_lowest_form_eV": {"r²SCAN": 0.0}}], "lowest_form_over_the_lowest_state_of_Sc_here_eV": {"r²SCAN": 0.0, "PBEsol": 0.0, "RPBE": 0.0}}, {"defect": "Sc in place of Mo, with one Mo vacancy", "searched": {"PET-MAD": {"starts": 25, "forms": 7, "paths": 16}, "r²SCAN": {"forms": 4, "paths": 2}}, "forms": [{"form": "A", "Sc": {"neighbours_A": {"Mo": [2.75, 2.75, 2.75, 2.84, 2.84, 2.84, 2.97, 3.05, 3.05, 3.05, 3.26, 3.26, 3.26]}, "next_atom_beyond_those_A": 4.23, "Voronoi_volume_A3": 18.6, "from_the_nearest_Mo_site_A": 0.23, "Bader_charge_e": 1.4}, "emptiest_Mo_site_before_it_was_emptied": {"neighbours_A": {"Mo": [2.73, 2.73, 2.73, 2.73, 2.73, 2.73, 2.73, 2.73, 3.15, 3.15, 3.15, 3.15, 3.15, 3.15]}, "next_atom_beyond_those_A": 4.46, "Voronoi_volume_A3": 15.6}, "nearest_atom_to_that_site_now_A": 2.49, "Sc_to_that_A": 2.49, "over_the_lowest_form_eV": {"r²SCAN": 0.0}}, {"form": "B", "Sc": {"neighbours_A": {"Mo": [2.78, 2.78, 2.78, 2.78, 2.78, 2.78, 2.79, 2.79, 3.14, 3.14, 3.14, 3.14, 3.16, 3.16]}, "next_atom_beyond_those_A": 4.45, "Voronoi_volume_A3": 16.3, "from_the_nearest_Mo_site_A": 0.01, "Bader_charge_e": 1.36}, "emptiest_Mo_site_before_it_was_emptied": {"neighbours_A": {"Mo": [2.73, 2.73, 2.73, 2.73, 2.73, 2.73, 2.73, 2.73, 3.15, 3.15, 3.15, 3.15, 3.15, 3.15]}, "next_atom_beyond_those_A": 4.46, "Voronoi_volume_A3": 15.6}, "nearest_atom_to_that_site_now_A": 2.68, "Sc_to_that_A": 4.44, "over_the_lowest_form_eV": {"r²SCAN": 0.17}}], "lowest_form_over_the_lowest_state_of_Sc_here_eV": {"r²SCAN": 2.94, "PBEsol": 2.9, "RPBE": 2.65}, "main_hops": [{"hop": 1, "between_forms": ["A", "A"], "atoms_that_move_A": [["Sc", 2.26]], "Sc_at_the_top": {"neighbours_A": {"Mo": [2.74, 2.74, 2.74, 2.74, 2.74, 2.74]}, "next_atom_beyond_those_A": 3.39, "Voronoi_volume_A3": 20.3, "Bader_charge_e": 1.4}, "top_over_its_two_ends_eV": {"r²SCAN": [0.7, 0.7]}, "top_over_the_lowest_form_eV": {"r²SCAN": 0.7}}, {"hop": 2, "between_forms": ["A", "B"], "atoms_that_move_A": [["Mo", 2.65]], "Mo_at_the_top": {"neighbours_A": {"Mo": [2.64, 2.67, 2.67, 2.71, 2.71, 2.73]}, "next_atom_beyond_those_A": 3.14, "Voronoi_volume_A3": 19.2, "Bader_charge_e": 0.04}, "top_over_its_two_ends_eV": {"r²SCAN": [1.43, 1.26]}, "top_over_the_lowest_form_eV": {"r²SCAN": 1.43}}], "lowest_route_in_any_direction": {"hops_in_a_repeat": 7, "repeat_A": 2.74, "highest_hop": 2, "migration_barrier_eV": {"r²SCAN": 1.43, "PBEsol": 1.32, "RPBE": 1.28}}}, {"defect": "Sc as an interstitial, or on a site beside an interstitial Mo atom", "not_calculated": "The learned potential put this defect's forms, and any routes that it found, over 1 eV above another's."}], "at_the_interface": [{"defect": "Sc on a site", "searched": {"PET-MAD": {"starts": 29, "forms": 13}, "r²SCAN": {"forms": 2}}, "forms": [{"form": "A", "Sc": {"height_A": -1.18, "neighbours_A": {"N": [2.3]}, "next_atom_beyond_those_A": 2.92, "Voronoi_volume_A3": 18.5, "from_the_nearest_Mo_site_A": 0.1, "Bader_charge_e": 1.53}, "over_the_lowest_form_eV": {"r²SCAN": 0.0}}], "lowest_form_over_the_lowest_state_of_Sc_here_eV": {"r²SCAN": 0.0, "PBEsol": 0.0, "RPBE": 0.0}}, {"defect": "Sc in place of Mo, with one Mo vacancy", "searched": {"PET-MAD": {"starts": 197, "forms": 171, "paths": 206}, "r²SCAN": {"forms": 17, "paths": 6, "further_tops_looked_at": 11}}, "forms": [{"form": "A", "Sc": {"height_A": -1.19, "neighbours_A": {"N": [2.29]}, "next_atom_beyond_those_A": 2.91, "Voronoi_volume_A3": 18.6, "from_the_nearest_Mo_site_A": 0.1, "Bader_charge_e": 1.52}, "emptiest_Mo_site_before_it_was_emptied": {"height_A": -1.83, "neighbours_A": {"Ti": [2.56], "Mo": [2.6, 2.61, 2.61, 2.61, 2.74, 2.86, 2.86, 2.86, 2.86]}, "next_atom_beyond_those_A": 3.54, "Voronoi_volume_A3": 15.3}, "nearest_atom_to_that_site_now_A": 2.47, "Sc_to_that_A": 6.32, "over_the_lowest_form_eV": {"r²SCAN": 0.0}}, {"form": "B", "Sc": {"height_A": -1.1, "neighbours_A": {"N": [2.63, 2.64], "Ti": [2.79, 2.79], "Mo": [2.9, 2.91, 2.91, 2.92, 3.11, 3.12, 3.13, 3.13, 3.36]}, "next_atom_beyond_those_A": 3.91, "Voronoi_volume_A3": 17.8, "from_the_nearest_Mo_site_A": 1.31, "Bader_charge_e": 1.34}, "emptiest_Mo_site_before_it_was_emptied": {"height_A": -0.82, "neighbours_A": {"N": [2.04]}, "next_atom_beyond_those_A": 2.52, "Voronoi_volume_A3": 15.1}, "nearest_atom_to_that_site_now_A": 1.35, "Sc_to_that_A": 1.35, "over_the_lowest_form_eV": {"r²SCAN": 0.96}}, {"form": "C", "Sc": {"height_A": -0.97, "neighbours_A": {"N": [2.16], "Mo": [2.52, 2.67, 2.78, 2.78], "Ti": [2.9, 2.9]}, "next_atom_beyond_those_A": 3.12, "Voronoi_volume_A3": 16.6, "from_the_nearest_Mo_site_A": 0.18, "Bader_charge_e": 1.29}, "emptiest_Mo_site_before_it_was_emptied": {"height_A": -1.83, "neighbours_A": {"Ti": [2.56], "Mo": [2.6, 2.61, 2.61, 2.61, 2.74, 2.86, 2.86, 2.86, 2.86]}, "next_atom_beyond_those_A": 3.54, "Voronoi_volume_A3": 15.3}, "nearest_atom_to_that_site_now_A": 2.47, "Sc_to_that_A": 4.69, "over_the_lowest_form_eV": {"r²SCAN": 1.56}}], "lowest_form_over_the_lowest_state_of_Sc_here_eV": {"r²SCAN": 0.23, "PBEsol": 0.29, "RPBE": 0.19}, "main_hops": [{"hop": 1, "between_forms": ["one that isn't listed", "one that isn't listed"], "atoms_that_move_A": [["Mo", 2.47], ["Mo", 2.46], ["Mo", 1.74], ["Mo", 1.15]], "Mo_at_the_top": {"height_A": -1.0, "neighbours_A": {"N": [2.3], "Mo": [2.38]}, "next_atom_beyond_those_A": 2.65, "Voronoi_volume_A3": 18.0, "Bader_charge_e": 0.05}, "top_over_the_lowest_form_eV": {"r²SCAN": 2.53}}, {"hop": 2, "between_forms": ["B", "C"], "atoms_that_move_A": [["Mo", 2.72], ["Mo", 2.5], ["Sc", 1.22]], "Sc_at_the_top": {"height_A": -1.11, "neighbours_A": {"N": [2.42, 2.8], "Mo": [2.66, 2.86, 2.89, 2.95, 2.97, 3.04], "Ti": [2.76, 2.88]}, "next_atom_beyond_those_A": 3.3, "Voronoi_volume_A3": 17.5, "Bader_charge_e": 1.36}, "top_over_its_two_ends_eV": {"r²SCAN": [1.58, 0.99]}, "top_over_the_lowest_form_eV": {"r²SCAN": 2.54}}], "lowest_route_along_[010]": {"hops_in_a_repeat": 10, "repeat_A": {"[010]": 6.3, "[-100]": 6.3}, "highest_hop": 2, "migration_barrier_eV": {"r²SCAN": 2.54, "PBEsol": 2.5, "RPBE": 2.41}}, "lowest_route_along_[-100]": {"hops_in_a_repeat": 10, "repeat_A": {"[010]": 6.3, "[-100]": 6.3}, "highest_hop": 2, "migration_barrier_eV": {"r²SCAN": 2.54, "PBEsol": 2.5, "RPBE": 2.41}}}, {"defect": "Sc as an interstitial, or on a site beside an interstitial Mo atom", "not_calculated": "The learned potential put this defect's forms, and any routes that it found, over 1 eV above another's."}], "result": {"in the perfect crystal": {"carried_in_r²SCAN_by": "Sc in place of Mo, with one Mo vacancy", "activation_energy_eV": {"r²SCAN": 4.37, "PBEsol": 4.22, "RPBE": 3.93}}, "along [010]": {"carried_in_r²SCAN_by": "Sc in place of Mo, with one Mo vacancy", "activation_energy_eV": {"r²SCAN": 2.78, "PBEsol": 2.79, "RPBE": 2.61}}, "along [-100]": {"carried_in_r²SCAN_by": "Sc in place of Mo, with one Mo vacancy", "activation_energy_eV": {"r²SCAN": 2.78, "PBEsol": 2.79, "RPBE": 2.61}}, "segregation_energy_eV_negative_if_bound": {"r²SCAN": -1.35, "PBEsol": -1.25, "RPBE": -1.28}, "easiest_top_over_the_lowest_state_in_the_perfect_crystal_eV": {"r²SCAN": 1.42, "PBEsol": 1.55, "RPBE": 1.32}, "easiest_direction_less_the_perfect_crystal_eV": {"r²SCAN": -1.6, "PBEsol": -1.43, "RPBE": -1.32}, "agreement": "The methods agree on the sign. In r²SCAN, PBEsol and RPBE the activation energy is lower along the interface. They span 0.28 eV, or 18% of the largest.", "with_the_segregation_energy_counted": {"about": "That difference plus the segregation energy is the change in the activation energy of the flux of Sc, while it's dilute and in equilibrium with the perfect crystal. A strongly bound one soon fills its sites, and then gains less.", "easiest_direction_less_the_perfect_crystal_eV": {"r²SCAN": -2.95, "PBEsol": -2.68, "RPBE": -2.6}, "agreement": "The methods agree on the sign. In r²SCAN, PBEsol and RPBE that flux has a lower activation energy along the interface. They span 0.35 eV, or 12% of the largest."}, "log10_rates": {"about": "The common logarithm of (kT/h) exp(−E/kT), per second, with that activation energy as E. The prefactor is assumed, and entropies and correlation are left out, so it may be off by a few powers of ten.", "at_100_C": {"easiest direction": {"r²SCAN": -24.7, "PBEsol": -24.8, "RPBE": -22.4, "spread": 2.4}, "perfect crystal": {"r²SCAN": -46.1, "PBEsol": -44.1, "RPBE": -40.2, "spread": 5.9}}, "at_400_C": {"easiest direction": {"r²SCAN": -7.7, "PBEsol": -7.7, "RPBE": -6.4, "spread": 1.3}, "perfect crystal": {"r²SCAN": -19.6, "PBEsol": -18.4, "RPBE": -16.3, "spread": 3.3}}}}, "structures": {"of": "Sc in place of Mo, with one Mo vacancy, at the interface, relaxed in r²SCAN", "cell_A": [[6.3013, 6.3013, 0.0], [-6.3013, 6.3013, 0.0], [-0.3913, -0.3913, 23.6406]], "interface_at_z_A": 11.82, "symbols": "Ti N Ti N Ti N Ti N Ti N Ti N Ti N Ti N Ti N Mo Mo Mo Mo Mo Mo Mo Mo Ti N Ti N Ti N Ti N Ti N Ti N Ti N Ti N Ti N Ti N Ti N Ti N Ti N Ti N Ti N Ti N Ti N Ti N Ti N Ti N Ti N Ti N Ti N Ti N Ti N Ti N Ti N Mo Mo Mo Mo Mo Mo Mo Mo Mo Mo Mo Mo Mo Mo Mo Mo Mo Mo Mo Mo Mo Mo Mo Mo Mo Mo Mo Mo Mo Mo Mo Mo Mo Mo Mo Mo Mo Mo Mo Mo Mo Mo Mo Mo Mo Mo Mo Mo Mo Mo Mo Mo Mo Mo Mo Mo Mo Mo Mo Mo Mo Mo Mo Mo Sc", "lowest_form_A": [[6.43, -4.07, 19.22], [6.33, -6.25, 19.46], [2.11, 0.07, 19.35], [2.19, -2.01, 19.34], [4.27, -2.09, 19.35], [4.25, -4.17, 19.46], [10.57, 0.07, 19.35], [10.54, -2.02, 19.36], [6.41, 4.2, 19.25], [6.34, 2.15, 19.35], [8.4, 2.21, 19.25], [8.48, 0.04, 19.36], [8.42, -2.08, 19.26], [2.19, 2.15, 19.35], [4.27, 2.18, 19.27], [4.27, 0.07, 19.15], [6.38, 0.07, 19.27], [6.35, -2.0, 19.35], [5.86, 5.15, 21.56], [5.78, -4.72, 21.58], [9.35, 1.66, 21.56], [2.71, -1.48, 21.5], [2.71, 1.81, 21.5], [9.28, -1.22, 21.51], [6.01, -1.49, 21.5], [6.02, 1.83, 21.51], [6.36, 2.16, 12.85], [6.36, 0.04, 12.75], [8.39, 0.12, 12.98], [8.47, -2.03, 13.02], [4.32, 4.19, 12.98], [4.24, 2.16, 12.74], [4.32, 0.13, 12.97], [4.25, -2.03, 13.01], [6.36, -2.09, 13.0], [6.36, -4.14, 12.93], [8.41, -4.14, 13.01], [2.16, 0.05, 13.02], [2.09, -2.11, 12.98], [8.48, 2.16, 12.76], [4.3, -4.14, 13.0], [10.55, 0.05, 13.03], [6.36, -6.2, 13.0], [6.36, 4.28, 12.77], [6.36, 0.07, 15.02], [6.36, -2.03, 15.08], [8.46, -2.04, 15.05], [2.17, 2.16, 15.08], [4.27, 2.16, 15.02], [4.26, 0.06, 15.03], [4.25, -2.04, 15.03], [4.25, -4.14, 15.09], [6.36, -4.14, 15.11], [0.06, 0.05, 15.09], [2.16, 0.06, 15.03], [2.16, -2.04, 15.06], [8.45, 2.16, 15.04], [8.46, 0.06, 15.06], [10.56, 0.06, 15.05], [10.56, -2.04, 15.06], [6.36, 4.25, 15.04], [6.36, 2.16, 14.97], [6.34, -2.02, 17.2], [6.36, -4.14, 17.19], [2.18, 2.14, 17.2], [2.15, 0.06, 17.2], [4.25, 0.05, 17.19], [4.26, -2.05, 17.2], [4.25, -4.16, 17.25], [10.56, 0.06, 17.22], [6.34, -6.25, 17.25], [6.36, 4.26, 17.17], [2.17, -2.02, 17.19], [8.46, 2.16, 17.17], [8.49, 0.06, 17.21], [8.46, -2.04, 17.18], [10.56, -2.01, 17.21], [4.26, 2.17, 17.17], [6.35, 2.15, 17.15], [6.36, 0.06, 17.17], [1.26, 0.19, 23.03], [7.54, -2.96, 22.99], [4.39, -2.93, 23.03], [4.39, 0.19, 22.95], [4.39, 3.32, 22.99], [10.68, 0.19, 23.18], [7.52, 0.2, 22.99], [7.53, 3.33, 23.0], [3.22, 2.16, 0.98], [9.5, -1.0, 1.0], [6.36, -0.98, 0.98], [6.35, 2.15, 0.99], [6.36, 5.29, 1.0], [6.37, -4.13, 1.0], [9.49, 2.17, 1.0], [3.21, -0.99, 0.99], [4.78, 3.73, 2.54], [11.08, 0.58, 2.58], [7.92, 0.58, 2.54], [7.93, 3.73, 2.54], [1.64, 0.58, 2.53], [7.93, -2.57, 2.52], [4.78, -2.56, 2.53], [4.78, 0.58, 2.52], [9.5, 2.16, 4.15], [3.21, -0.99, 4.17], [6.36, 5.3, 4.15], [6.36, -4.14, 4.13], [6.36, -0.98, 4.14], [6.36, 2.16, 4.17], [3.21, 2.16, 4.14], [9.51, -1.0, 4.17], [4.77, -2.56, 5.67], [4.78, 0.59, 5.72], [1.64, 0.57, 5.67], [7.94, -2.56, 5.67], [7.93, 0.59, 5.72], [7.93, 3.73, 5.72], [4.78, 3.73, 5.72], [11.07, 0.57, 5.69], [6.36, -0.94, 7.29], [6.36, 2.16, 7.34], [3.26, 2.16, 7.29], [9.51, -0.99, 7.35], [9.46, 2.16, 7.29], [3.21, -0.99, 7.35], [6.36, 5.26, 7.3], [6.36, -4.14, 7.23], [7.94, 0.57, 8.93], [7.94, 3.74, 8.93], [4.77, 3.74, 8.93], [11.12, 0.63, 8.69], [4.83, -2.61, 8.68], [4.78, 0.58, 8.93], [1.59, 0.63, 8.68], [7.89, -2.61, 8.68], [9.16, 2.16, 10.6], [2.29, -0.09, 11.0], [6.36, 4.96, 10.6], [6.36, -0.65, 10.6], [3.54, 2.16, 10.59], [10.42, -0.08, 11.0], [4.11, -1.9, 10.99], [8.6, -1.9, 10.99], [6.36, -4.14, 10.63]], "top_of_the_easiest_route_A": [[6.43, -4.07, 19.22], [6.33, -6.25, 19.46], [2.11, 0.07, 19.35], [2.19, -2.01, 19.34], [4.27, -2.09, 19.35], [4.25, -4.17, 19.46], [10.57, 0.07, 19.35], [10.54, -2.02, 19.36], [6.41, 4.2, 19.25], [6.34, 2.15, 19.35], [8.4, 2.21, 19.25], [8.48, 0.04, 19.36], [8.42, -2.08, 19.26], [2.19, 2.15, 19.35], [4.27, 2.18, 19.27], [4.27, 0.07, 19.15], [6.38, 0.07, 19.27], [6.35, -2.0, 19.35], [5.86, 5.15, 21.56], [5.78, -4.72, 21.58], [9.35, 1.66, 21.56], [2.71, -1.48, 21.5], [2.71, 1.81, 21.5], [9.28, -1.22, 21.51], [6.01, -1.49, 21.5], [6.02, 1.83, 21.51], [6.24, 2.18, 12.92], [6.31, 0.04, 12.82], [8.38, 0.13, 13.01], [8.48, -1.96, 12.92], [4.27, 4.24, 13.04], [4.2, 2.18, 12.78], [4.28, 0.08, 12.95], [4.21, -2.02, 13.0], [6.38, -2.05, 12.93], [6.35, -4.09, 12.88], [8.43, -4.06, 12.95], [2.11, 0.09, 13.01], [2.03, -2.06, 13.0], [8.36, 2.2, 13.02], [4.21, -4.06, 13.0], [10.46, 0.14, 12.74], [6.25, -6.14, 12.91], [6.28, 4.34, 12.85], [6.33, 0.07, 15.03], [6.34, -2.01, 15.04], [8.44, -2.01, 15.06], [2.14, 2.19, 15.05], [4.23, 2.18, 15.02], [4.22, 0.08, 15.03], [4.22, -2.02, 15.04], [4.23, -4.12, 15.09], [6.34, -4.11, 15.08], [0.02, 0.09, 15.05], [2.11, 0.09, 15.02], [2.12, -2.01, 15.08], [8.4, 2.19, 15.08], [8.43, 0.09, 15.06], [10.52, 0.1, 15.04], [10.53, -2.01, 15.06], [6.33, 4.3, 15.06], [6.32, 2.18, 15.04], [6.33, -2.01, 17.19], [6.34, -4.13, 17.17], [2.16, 2.16, 17.19], [2.13, 0.07, 17.2], [4.23, 0.06, 17.19], [4.24, -2.04, 17.2], [4.25, -4.15, 17.24], [10.55, 0.08, 17.21], [6.32, -6.22, 17.24], [6.34, 4.28, 17.18], [2.16, -2.0, 17.2], [8.44, 2.17, 17.19], [8.48, 0.07, 17.2], [8.44, -2.03, 17.18], [10.55, -2.0, 17.18], [4.24, 2.18, 17.17], [6.33, 2.16, 17.18], [6.35, 0.07, 17.17], [1.28, 0.17, 23.03], [7.56, -2.98, 23.0], [4.41, -2.96, 23.04], [4.41, 0.17, 22.96], [4.42, 3.3, 22.99], [10.7, 0.16, 23.19], [7.54, 0.17, 23.0], [7.56, 3.31, 23.01], [3.26, 2.11, 0.98], [9.54, -1.05, 0.99], [6.4, -1.02, 0.99], [6.39, 2.11, 0.99], [6.41, 5.25, 1.0], [6.41, -4.17, 1.01], [9.54, 2.13, 1.01], [3.25, -1.03, 0.99], [4.84, 3.66, 2.54], [11.14, 0.52, 2.6], [7.98, 0.52, 2.54], [7.99, 3.67, 2.56], [1.7, 0.52, 2.54], [7.99, -2.62, 2.54], [4.84, -2.62, 2.55], [4.84, 0.52, 2.53], [9.58, 2.08, 4.16], [3.28, -1.07, 4.16], [6.44, 5.22, 4.14], [6.44, -4.22, 4.14], [6.43, -1.06, 4.15], [6.44, 2.08, 4.17], [3.29, 2.08, 4.14], [9.58, -1.08, 4.16], [4.87, -2.66, 5.71], [4.87, 0.48, 5.74], [1.73, 0.48, 5.69], [8.03, -2.65, 5.69], [8.02, 0.49, 5.71], [8.04, 3.63, 5.72], [4.88, 3.63, 5.7], [11.16, 0.48, 5.71], [6.46, -1.08, 7.32], [6.49, 2.02, 7.34], [3.36, 2.07, 7.3], [9.6, -1.14, 7.32], [9.64, 2.02, 7.32], [3.33, -1.09, 7.33], [6.48, 5.14, 7.26], [6.49, -4.23, 7.25], [8.03, 0.5, 8.86], [8.17, 3.72, 8.93], [4.93, 3.54, 8.88], [11.33, 0.29, 8.77], [5.01, -2.8, 8.79], [4.82, 0.42, 8.97], [1.63, 0.6, 8.73], [7.99, -2.72, 8.8], [10.31, 1.29, 10.67], [2.28, -0.09, 11.01], [6.4, 4.8, 10.59], [6.61, -4.08, 10.6], [6.39, -0.59, 10.62], [8.02, 2.22, 10.92], [3.69, 2.08, 10.6], [4.0, -2.04, 10.95], [9.25, -1.36, 10.71]]}, "run_times": ["search for forms and paths on the learned potential PET-MAD, 20 runs (127 to 146 atoms): 2 to 2,816 s each on 8 vCPUs (AMD EPYC, AMD EPYC 9755, Intel Xeon).", "search for forms and paths on the learned potential PET-MAD, 3 runs (145 to 147 atoms): 32 to 4,810 s each on 16 vCPUs (AMD EPYC, AMD EPYC 9755, Intel Xeon).", "force constants on the learned potential PET-MAD, from which DFT's optimiser starts, 10 runs (145 to 146 atoms): 52 to 335 s each on 8 vCPUs (AMD EPYC, AMD EPYC 9755, Intel Xeon).", "r²SCAN relaxations of forms, paths and saddles in the DFT code, 14 runs (145 to 146 atoms): 11 to 413 s each on one H100.", "r²SCAN single point, with a search for lower electronic states, in the DFT code, 11 runs (127 to 146 atoms): 37 to 59 s each on one H100.", "PBEsol stresses of the perfect crystal, for its lattice, in the DFT code (1 atoms): 5 s on 16 vCPUs (AMD EPYC).", "PBEsol single point, with a search for lower electronic states, in the DFT code, 7 runs (127 to 146 atoms): 25 to 40 s each on one H100.", "RPBE stresses of the perfect crystal, for its lattice, in the DFT code (1 atoms): 4 s on 16 vCPUs (AMD EPYC).", "RPBE single point, with a search for lower electronic states, in the DFT code, 7 runs (127 to 146 atoms): 20 to 29 s each on one H100.", "r²SCAN single point, with a search for lower electronic states, in the DFT code (146 atoms): 46 s on one H200.", "PBEsol single point, with a search for lower electronic states, in the DFT code (146 atoms): 37 s on one H200.", "RPBE single point, with a search for lower electronic states, in the DFT code (146 atoms): 33 s on one H200.", "r²SCAN relaxations of forms, paths and saddles in the DFT code, 6 runs (127 to 128 atoms): 400 to 1,193 s each on 8 vCPUs (AMD EPYC 9755).", "r²SCAN single point, with a search for lower electronic states, in the DFT code (128 atoms): 387 s on 16 vCPUs (AMD EPYC).", "PBEsol single point, with a search for lower electronic states, in the DFT code (128 atoms): 217 s on 16 vCPUs (AMD EPYC).", "RPBE single point, with a search for lower electronic states, in the DFT code (128 atoms): 160 s on 16 vCPUs (AMD EPYC)."]}